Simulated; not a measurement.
{"subject": "Diffusion of N along the Σ17 (530)[001] symmetric tilt boundary of W (bcc)", "series": ["Solutes and the host's own atoms diffusing along the Σ17 (530)[001] symmetric tilt boundary of W (bcc), in which the moving element changes", "Diffusion of N along grain boundaries of W (bcc), in which the boundary changes", "Diffusion of N along the Σ17 (530)[001] symmetric tilt boundary of metals, in which the host changes"], "method": "Plane-wave PAW r²SCAN, at a cutoff of 510 eV, with no spin–orbit coupling, zero-point energy, tunnelling or entropy. The periodic cell has 144 sites and one defect, 9.5 Å from its images. Its size is fixed, as are the atoms at its second boundary, 13.3 Å away. The perfect crystal's cell has 128 sites, and meshes that are about as dense. A learned potential proposed the defect's forms and the hops between them, some of several atoms at once, within about 4.5 Å of the boundary. An optimiser of ours then relaxed on r²SCAN's forces the forms that might be lowest, and the forms and saddles of the lowest routes, aiming at 0.03 eV/Å, on 4 k-points and with a Gaussian smearing of 0.25 eV. Those runs had no spin. For some lesser hop it found only a path that stays under the route's top, and no saddle. Hops in which atoms pass from site to site in a ring round the cell were left out. Each relaxed hop was traced from end to end, in steps that move no atom by more than about 1 Å, so a short one may have no points but its ends and its top. No frequencies were calculated. Each energy is a single point on 25 k-points, with a search for lower electronic states, extrapolated from a smearing of 0.15 eV. There the program solves a few k-points and interpolates to the rest, and the search's trials take a coarser mesh. The other methods are such single points on r²SCAN's deciding structures, on 25 k-points, scaled to their own volume of W: PBEsol (480 eV, lengths × 0.9952) and RPBE (480 eV, lengths × 1.0091). Lengths, charges and moments are r²SCAN's. A route is a chain of hops that carries N on without end, at least partly along the named direction, and its migration barrier is its highest point over that defect's lowest form. Each activation energy counts from the lowest state in its own cell, so where the boundary binds the mover it can have a higher one than the crystal and still carry more. An activation energy adds the cost of forming that defect from the lowest state of N in the same cell, with the host's atoms taken from or given to the perfect crystal. N was made to travel only as an interstitial.", "known_errors": "In random cases without a gap, a second search, twice as hard and on another potential, changed the easiest direction's value by 0.03 eV on average (2% of the mean value), and by over 0.1 eV in 4 of 32, and the other direction's by 0.02 eV on average (1% of the mean value), and by over 0.1 eV in 3 of 32. In tests, mostly of metals' grain boundaries, a new search in a cell of about twice the area changed the easiest direction's value by 0.15 eV on average (8% of the mean value), and by over 0.1 eV in 7 of 12, and the other direction's by 0.13 eV on average (6% of the mean value), and by over 0.1 eV in 3 of 11. One ordered boundary or interface at 0 K isn't a real one, which is more disordered and has many routes.", "lab_check": "This sort missed its lab check, of activation energies in metals. Differences between guests in one metal were off by 0.41 eV, or 148% of their measured size. Differences between metals' self-diffusion were off by 0.50 eV, or 54% of their measured size. Most guests' measurements are of the triple product, which includes segregation, and were compared with the route's top over the guest in the perfect crystal. The median of three of our higher-energy boundaries stood for a polycrystal. Each was taken in its easiest direction, though a real polycrystal needs the harder ones too.", "clean_boundary": {"method": "r²SCAN", "crystal": "bcc", "sigma": 17, "disorientation_deg": 28.07, "energy_J_m2": 2.791, "excess_volume_A": 0.29, "work_of_separation_J_m2": 5.08, "roomiest_hole_radius_A": 2.07, "roomiest_hole_radius_in_the_bulk_A": 1.77, "repeat_in_coincidence_cells": 1, "found_by": "A search of 1,990 trials on interatomic potentials, ranked by the learned PET-MAD, varied the grains' slide, the boundary's number of atoms and its repeat, at the crystal's composition. r²SCAN relaxed the lowest candidates, and this is the lowest of those that ended soundly, or the simplest that ties with it. Another form lies within 3% of its energy."}, "in_the_perfect_crystal": [{"defect": "N on a site", "searched": {"PET-MAD": {"starts": 5, "forms": 1}, "r²SCAN": {"forms": 1}}, "forms": [{"form": "A", "N": {"neighbours_A": {"W": [2.04, 2.14, 2.14, 2.14, 2.15]}, "next_atom_beyond_those_A": 3.46, "Voronoi_volume_A3": 13.1, "from_the_nearest_W_site_A": 1.36, "Bader_charge_e": -1.5}, "over_the_lowest_form_eV": {"r²SCAN": 0.0}}], "lowest_form_over_the_lowest_state_of_N_here_eV": {"r²SCAN": 0.93, "PBEsol": 0.8, "RPBE": 0.73}}, {"defect": "N as an interstitial", "searched": {"PET-MAD": {"starts": 18, "forms": 1, "paths": 9}, "r²SCAN": {"forms": 1, "paths": 1}}, "forms": [{"form": "A", "N": {"neighbours_A": {"W": [1.91, 1.91, 2.21, 2.21, 2.21, 2.21]}, "next_atom_beyond_those_A": 3.56, "Voronoi_volume_A3": 9.4, "Bader_charge_e": -1.66}, "over_the_lowest_form_eV": {"r²SCAN": 0.0}}], "lowest_form_over_the_lowest_state_of_N_here_eV": {"r²SCAN": 0.0, "PBEsol": 0.0, "RPBE": 0.0}, "main_hops": [{"hop": 1, "between_forms": ["A", "A"], "atoms_that_move_A": [["N", 1.59]], "N_at_the_top": {"neighbours_A": {"W": [1.95, 1.95, 1.95, 1.95]}, "next_atom_beyond_those_A": 2.89, "Voronoi_volume_A3": 10.0, "Bader_charge_e": -1.54}, "top_over_its_two_ends_eV": {"r²SCAN": [0.82, 0.82]}, "top_over_the_lowest_form_eV": {"r²SCAN": 0.82}}], "lowest_route_in_any_direction": {"hops_in_a_repeat": 2, "repeat_A": 3.17, "highest_hop": 1, "migration_barrier_eV": {"r²SCAN": 0.82, "PBEsol": 0.76, "RPBE": 0.68}}}], "at_the_boundary": [{"defect": "N on a site", "searched": {"PET-MAD": {"starts": 24, "forms": 9}, "r²SCAN": {"forms": 2}}, "forms": [{"form": "A", "N": {"height_A": 0.4, "neighbours_A": {"W": [2.1, 2.12, 2.16, 2.26, 2.45, 2.45]}, "next_atom_beyond_those_A": 3.14, "Voronoi_volume_A3": 12.8, "from_the_nearest_W_site_A": 1.74, "Bader_charge_e": -1.49}, "over_the_lowest_form_eV": {"r²SCAN": 0.0}}, {"form": "B", "N": {"height_A": 1.28, "neighbours_A": {"W": [2.08, 2.1, 2.18, 2.23, 2.3, 2.35]}, "next_atom_beyond_those_A": 3.4, "Voronoi_volume_A3": 11.6, "from_the_nearest_W_site_A": 1.11, "Bader_charge_e": -1.57}, "over_the_lowest_form_eV": {"r²SCAN": 0.03}}], "lowest_form_over_the_lowest_state_of_N_here_eV": {"r²SCAN": 1.21, "PBEsol": 1.17, "RPBE": 1.11}}, {"defect": "N as an interstitial", "searched": {"PET-MAD": {"starts": 117, "forms": 30, "paths": 593}, "r²SCAN": {"forms": 7, "paths": 7, "further_tops_looked_at": 25}}, "forms": [{"form": "A", "N": {"height_A": 1.61, "neighbours_A": {"W": [2.02, 2.07, 2.1, 2.11, 2.25, 2.34]}, "next_atom_beyond_those_A": 3.44, "Voronoi_volume_A3": 10.4, "Bader_charge_e": -1.62}, "over_the_lowest_form_eV": {"r²SCAN": 0.0}}, {"form": "B", "N": {"height_A": 1.0, "neighbours_A": {"W": [2.06, 2.1, 2.11, 2.12, 2.13]}, "next_atom_beyond_those_A": 2.61, "Voronoi_volume_A3": 10.6, "Bader_charge_e": -1.57}, "over_the_lowest_form_eV": {"r²SCAN": 0.01}}, {"form": "C", "N": {"height_A": 1.11, "neighbours_A": {"W": [2.02, 2.07, 2.09, 2.1, 2.21]}, "next_atom_beyond_those_A": 3.16, "Voronoi_volume_A3": 11.6, "Bader_charge_e": -1.54}, "over_the_lowest_form_eV": {"r²SCAN": 0.08}}, {"form": "D", "N": {"height_A": 0.7, "neighbours_A": {"W": [2.03, 2.06, 2.08, 2.08, 2.12]}, "next_atom_beyond_those_A": 2.96, "Voronoi_volume_A3": 10.8, "Bader_charge_e": -1.55}, "over_the_lowest_form_eV": {"r²SCAN": 0.15}}, {"form": "E", "N": {"height_A": 0.0, "neighbours_A": {"W": [2.01, 2.1, 2.11, 2.11, 2.26]}, "next_atom_beyond_those_A": 2.93, "Voronoi_volume_A3": 11.7, "Bader_charge_e": -1.52}, "host_atoms_well_off_their_sites": 1, "over_the_lowest_form_eV": {"r²SCAN": 0.4}}, {"form": "F", "N": {"height_A": 0.54, "neighbours_A": {"W": [1.93, 1.93, 2.12, 2.15, 2.15]}, "next_atom_beyond_those_A": 3.19, "Voronoi_volume_A3": 10.7, "Bader_charge_e": -1.56}, "over_the_lowest_form_eV": {"r²SCAN": 0.94}}], "lowest_form_over_the_lowest_state_of_N_here_eV": {"r²SCAN": 0.0, "PBEsol": 0.0, "RPBE": 0.0}, "main_hops": [{"hop": 1, "between_forms": ["D", "E"], "atoms_that_move_A": [["N", 1.7], ["W", 0.98]], "N_at_the_top": {"height_A": 0.1, "neighbours_A": {"W": [1.99, 2.04, 2.04, 2.06]}, "next_atom_beyond_those_A": 2.74, "Voronoi_volume_A3": 12.0, "Bader_charge_e": -1.47}, "top_over_its_two_ends_eV": {"r²SCAN": [0.51, 0.26]}, "top_over_the_lowest_form_eV": {"r²SCAN": 0.66}}, {"hop": 2, "between_forms": ["E", "C"], "atoms_that_move_A": [["N", 1.14]], "N_at_the_top": {"height_A": 0.49, "neighbours_A": {"W": [2.01, 2.03, 2.11]}, "next_atom_beyond_those_A": 2.39, "Voronoi_volume_A3": 12.2, "Bader_charge_e": -1.47}, "top_over_its_two_ends_eV": {"r²SCAN": [0.27, 0.59]}, "top_over_the_lowest_form_eV": {"r²SCAN": 0.67}}, {"hop": 3, "between_forms": ["B", "D"], "atoms_that_move_A": [["N", 1.61]], "N_at_the_top": {"height_A": 0.88, "neighbours_A": {"W": [1.98, 2.0, 2.01]}, "next_atom_beyond_those_A": 2.5, "Voronoi_volume_A3": 11.8, "Bader_charge_e": -1.42}, "top_over_its_two_ends_eV": {"r²SCAN": [0.97, 0.83]}, "top_over_the_lowest_form_eV": {"r²SCAN": 0.98}}, {"hop": 4, "between_forms": ["F", "A"], "atoms_that_move_A": [["N", 1.44]], "N_at_the_top": {"height_A": 0.75, "neighbours_A": {"W": [1.95, 1.95, 2.01, 2.16, 2.45]}, "next_atom_beyond_those_A": 2.95, "Voronoi_volume_A3": 11.2, "Bader_charge_e": -1.53}, "top_over_its_two_ends_eV": {"r²SCAN": [0.21, 1.15]}, "top_over_the_lowest_form_eV": {"r²SCAN": 1.15}}, {"hop": 5, "between_forms": ["F", "D"], "atoms_that_move_A": [["N", 1.84]], "N_at_the_top": {"height_A": 0.27, "neighbours_A": {"W": [1.95, 1.97, 1.98, 2.11]}, "next_atom_beyond_those_A": 2.54, "Voronoi_volume_A3": 11.2, "Bader_charge_e": -1.53}, "top_over_its_two_ends_eV": {"r²SCAN": [0.28, 1.07]}, "top_over_the_lowest_form_eV": {"r²SCAN": 1.22}}, {"hop": 6, "between_forms": ["B", "F"], "atoms_that_move_A": [["N", 1.89]], "N_at_the_top": {"height_A": 0.47, "neighbours_A": {"W": [1.95, 1.98, 2.12, 2.15]}, "next_atom_beyond_those_A": 2.51, "Voronoi_volume_A3": 10.9, "Bader_charge_e": -1.51}, "top_over_its_two_ends_eV": {"r²SCAN": [1.31, 0.39]}, "top_over_the_lowest_form_eV": {"r²SCAN": 1.32}}], "lowest_route_along_[001]": {"hops_in_a_repeat": 5, "repeat_A": {"[001]": 3.17, "[3-50]": 0.0}, "highest_hop": 5, "migration_barrier_eV": {"r²SCAN": 1.22, "PBEsol": 1.28, "RPBE": 1.08}}, "lowest_route_along_[3-50]": {"hops_in_a_repeat": 6, "repeat_A": {"[001]": 1.58, "[3-50]": 9.24}, "highest_hop": 6, "migration_barrier_eV": {"r²SCAN": 1.32, "PBEsol": 1.32, "RPBE": 1.2}}}], "result": {"in the perfect crystal": {"carried_in_r²SCAN_by": "N as an interstitial", "activation_energy_eV": {"r²SCAN": 0.82, "PBEsol": 0.76, "RPBE": 0.68}}, "along [001]": {"carried_in_r²SCAN_by": "N as an interstitial", "activation_energy_eV": {"r²SCAN": 1.22, "PBEsol": 1.28, "RPBE": 1.08}}, "along [3-50]": {"carried_in_r²SCAN_by": "N as an interstitial", "activation_energy_eV": {"r²SCAN": 1.32, "PBEsol": 1.32, "RPBE": 1.2}}, "segregation_energy_eV_negative_if_bound": {"r²SCAN": -2.59, "PBEsol": -2.5, "RPBE": -2.37}, "easiest_top_over_the_lowest_state_in_the_perfect_crystal_eV": {"r²SCAN": -1.37, "PBEsol": -1.22, "RPBE": -1.3}, "easiest_direction_less_the_perfect_crystal_eV": {"r²SCAN": 0.39, "PBEsol": 0.52, "RPBE": 0.4}, "agreement": "The methods agree on the sign. In r²SCAN, PBEsol and RPBE the activation energy is higher along the boundary. They span 0.13 eV, or 25% of the largest.", "with_the_segregation_energy_counted": {"about": "That difference plus the segregation energy is the change in the activation energy of the flux of N, while it's dilute and in equilibrium with the perfect crystal. A strongly bound one soon fills its sites, and then gains less.", "easiest_direction_less_the_perfect_crystal_eV": {"r²SCAN": -2.19, "PBEsol": -1.98, "RPBE": -1.97}, "agreement": "The methods agree on the sign. In r²SCAN, PBEsol and RPBE that flux has a lower activation energy along the boundary. They span 0.22 eV, or 10% of the largest."}, "log10_rates": {"about": "The common logarithm of (kT/h) exp(−E/kT), per second, with that activation energy as E. The prefactor is assumed, and entropies and correlation are left out, so it may be off by a few powers of ten.", "at_100_C": {"easiest direction": {"r²SCAN": -3.6, "PBEsol": -4.4, "RPBE": -1.7, "spread": 2.7}, "perfect crystal": {"r²SCAN": 1.8, "PBEsol": 2.6, "RPBE": 3.7, "spread": 1.9}}, "at_400_C": {"easiest direction": {"r²SCAN": 4.0, "PBEsol": 3.6, "RPBE": 5.1, "spread": 1.5}, "perfect crystal": {"r²SCAN": 7.0, "PBEsol": 7.5, "RPBE": 8.1, "spread": 1.1}}}}, "structures": {"of": "N as an interstitial, at the boundary, relaxed in r²SCAN", "cell_A": [[9.507, 0.0, 0.0], [4.7535, 9.2391, 0.0], [0.0, 0.0, 26.6667]], "boundary_at_z_A": 13.33, "symbols": "W W W W W W W W W W W W W W W W W W W W W W W W W W W W W W W W W W W W W W W W W W W W W W W W W W W W W W W W W W W W W W W W W W W W W W W W W W W W W W W W W W W W W W W W W W W W W W W W W W W W W W W W W W W W W W W W W W W W W W W W W W W W W W W W W W W W W W W W W W W W W W W W N", "lowest_form_A": [[2.26, 0.27, 0.55], [0.64, 2.5, 0.75], [1.83, 4.76, 1.62], [0.3, 6.93, 1.96], [2.68, 2.31, 24.7], [1.04, 0.14, 25.05], [1.43, 7.12, 25.92], [-0.11, 4.89, 26.12], [5.43, 0.27, 0.55], [3.81, 2.5, 0.75], [5.0, 4.76, 1.62], [3.47, 6.93, 1.96], [5.85, 2.31, 24.7], [4.21, 0.14, 25.05], [4.6, 7.12, 25.92], [3.06, 4.89, 26.12], [8.6, 0.27, 0.55], [6.98, 2.5, 0.75], [8.17, 4.76, 1.62], [6.64, 6.93, 1.96], [9.02, 2.31, 24.7], [7.38, 0.14, 25.05], [7.77, 7.12, 25.92], [6.23, 4.89, 26.12], [-1.12, 9.09, 2.65], [2.03, 2.05, 3.1], [0.36, 4.19, 3.69], [1.95, 6.4, 4.21], [0.4, 8.56, 4.77], [0.39, 1.5, 5.3], [1.97, 3.66, 5.86], [0.38, 5.85, 6.36], [-1.19, 8.02, 6.94], [1.98, 0.96, 7.46], [0.37, 3.12, 8.03], [1.96, 5.31, 8.53], [0.4, 7.48, 9.08], [0.42, 0.38, 9.6], [1.9, 2.55, 10.25], [0.32, 4.9, 10.59], [-1.12, 6.94, 11.36], [0.53, 9.07, 11.71], [-0.19, 1.86, 13.21], [1.67, 4.28, 12.74], [-0.66, 8.95, 13.9], [0.98, 6.71, 14.08], [-0.28, 4.5, 14.98], [1.28, 2.31, 15.38], [2.71, 0.14, 16.0], [-0.44, 7.18, 16.45], [1.21, 5.04, 17.04], [-0.38, 2.84, 17.57], [1.18, 0.67, 18.12], [1.18, 7.74, 18.64], [-0.39, 5.57, 19.21], [1.2, 3.4, 19.73], [2.77, 1.22, 20.3], [-0.4, 8.28, 20.81], [1.2, 6.12, 21.37], [-0.39, 3.94, 21.9], [1.17, 1.78, 22.45], [1.16, 8.82, 22.97], [-0.34, 6.67, 23.57], [1.27, 4.47, 24.02], [2.05, 9.09, 2.65], [5.2, 2.05, 3.1], [3.53, 4.19, 3.69], [5.12, 6.4, 4.22], [3.57, 8.56, 4.77], [3.56, 1.5, 5.3], [5.13, 3.67, 5.86], [3.55, 5.84, 6.37], [1.98, 8.02, 6.94], [5.14, 0.96, 7.47], [3.54, 3.12, 8.03], [5.13, 5.29, 8.55], [3.58, 7.45, 9.09], [3.58, 0.43, 9.62], [5.1, 2.55, 10.24], [3.47, 4.76, 10.67], [2.07, 6.92, 11.36], [3.71, 9.05, 11.68], [3.36, 2.12, 12.56], [4.85, 4.35, 12.78], [2.53, 8.92, 13.87], [4.12, 6.7, 14.09], [2.9, 4.46, 14.94], [4.44, 2.3, 15.31], [5.88, 0.15, 15.97], [2.73, 7.18, 16.44], [4.37, 5.04, 17.04], [2.79, 2.84, 17.58], [4.35, 0.68, 18.12], [4.35, 7.74, 18.64], [2.78, 5.57, 19.2], [4.37, 3.39, 19.73], [5.94, 1.22, 20.29], [2.77, 8.28, 20.81], [4.36, 6.12, 21.37], [2.78, 3.94, 21.9], [4.34, 1.78, 22.45], [4.33, 8.82, 22.97], [2.83, 6.67, 23.57], [4.44, 4.47, 24.02], [5.22, 9.09, 2.65], [8.36, 2.05, 3.1], [6.7, 4.19, 3.69], [8.29, 6.4, 4.21], [6.74, 8.56, 4.77], [6.73, 1.5, 5.3], [8.3, 3.66, 5.86], [6.71, 5.84, 6.37], [5.15, 8.01, 6.94], [8.31, 0.96, 7.47], [6.71, 3.11, 8.03], [8.28, 5.3, 8.54], [6.75, 7.45, 9.1], [6.76, 0.41, 9.63], [8.3, 2.53, 10.29], [6.64, 4.76, 10.67], [5.24, 6.91, 11.36], [6.89, 9.12, 11.7], [6.37, 2.08, 12.7], [8.05, 4.3, 12.76], [5.72, 8.84, 13.9], [7.35, 6.68, 14.15], [6.07, 4.48, 14.96], [7.59, 2.32, 15.35], [9.05, 0.15, 15.97], [5.89, 7.17, 16.46], [7.54, 5.04, 17.05], [5.95, 2.84, 17.57], [7.52, 0.68, 18.11], [7.52, 7.74, 18.65], [5.94, 5.57, 19.2], [7.53, 3.4, 19.73], [9.1, 1.22, 20.29], [5.94, 8.28, 20.81], [7.54, 6.12, 21.37], [5.95, 3.94, 21.9], [7.51, 1.78, 22.45], [7.5, 8.82, 22.97], [6.0, 6.67, 23.57], [7.6, 4.47, 24.02], [0.2, 3.18, 11.72]], "top_of_the_easiest_route_A": [[2.26, 0.27, 0.55], [0.64, 2.5, 0.75], [1.83, 4.76, 1.62], [0.3, 6.93, 1.96], [2.68, 2.31, 24.7], [1.04, 0.14, 25.05], [1.43, 7.12, 25.92], [-0.11, 4.89, 26.12], [5.43, 0.27, 0.55], [3.81, 2.5, 0.75], [5.0, 4.76, 1.62], [3.47, 6.93, 1.96], [5.85, 2.31, 24.7], [4.21, 0.14, 25.05], [4.6, 7.12, 25.92], [3.06, 4.89, 26.12], [8.6, 0.27, 0.55], [6.98, 2.5, 0.75], [8.17, 4.76, 1.62], [6.64, 6.93, 1.96], [9.02, 2.31, 24.7], [7.38, 0.14, 25.05], [7.77, 7.12, 25.92], [6.23, 4.89, 26.12], [-1.12, 9.07, 2.64], [2.03, 2.04, 3.09], [0.37, 4.17, 3.68], [1.96, 6.37, 4.21], [0.4, 8.53, 4.76], [0.4, 1.46, 5.29], [1.98, 3.63, 5.84], [0.39, 5.81, 6.36], [-1.18, 7.97, 6.94], [1.98, 0.9, 7.46], [0.39, 3.06, 7.99], [1.98, 5.25, 8.54], [0.42, 7.4, 9.1], [0.42, 0.35, 9.62], [1.91, 2.5, 10.18], [0.3, 4.68, 10.59], [-1.07, 6.84, 11.39], [0.57, 9.0, 11.71], [0.16, 2.0, 12.49], [1.38, 4.31, 12.82], [-0.66, 9.02, 13.89], [1.02, 6.8, 14.2], [-0.31, 4.58, 14.98], [1.2, 2.38, 15.37], [2.69, 0.23, 15.99], [-0.45, 7.27, 16.47], [1.2, 5.11, 17.06], [-0.39, 2.9, 17.58], [1.17, 0.74, 18.14], [1.17, 7.8, 18.66], [-0.4, 5.63, 19.22], [1.19, 3.44, 19.73], [2.76, 1.27, 20.3], [-0.41, 8.33, 20.82], [1.19, 6.16, 21.38], [-0.39, 3.97, 21.9], [1.16, 1.8, 22.46], [1.16, 8.84, 22.97], [-0.34, 6.69, 23.58], [1.27, 4.48, 24.02], [2.05, 9.07, 2.64], [5.2, 2.04, 3.09], [3.53, 4.17, 3.69], [5.12, 6.37, 4.21], [3.57, 8.53, 4.76], [3.57, 1.46, 5.29], [5.14, 3.63, 5.84], [3.56, 5.8, 6.37], [1.98, 7.97, 6.94], [5.15, 0.9, 7.46], [3.56, 3.06, 8.01], [5.13, 5.25, 8.54], [3.58, 7.39, 9.11], [3.6, 0.35, 9.61], [5.12, 2.51, 10.21], [3.48, 4.69, 10.69], [2.08, 6.84, 11.38], [3.71, 9.01, 11.71], [3.46, 1.94, 12.36], [5.07, 4.46, 12.76], [2.53, 8.98, 13.9], [4.24, 6.82, 14.21], [2.87, 4.61, 14.97], [4.42, 2.37, 15.33], [5.86, 0.23, 15.99], [2.72, 7.26, 16.48], [4.37, 5.11, 17.06], [2.78, 2.92, 17.56], [4.33, 0.74, 18.12], [4.34, 7.8, 18.66], [2.77, 5.63, 19.22], [4.36, 3.44, 19.73], [5.92, 1.27, 20.3], [2.76, 8.33, 20.82], [4.36, 6.15, 21.38], [2.78, 3.97, 21.9], [4.33, 1.8, 22.46], [4.32, 8.84, 22.97], [2.83, 6.69, 23.58], [4.43, 4.48, 24.02], [5.22, 9.07, 2.64], [8.37, 2.04, 3.09], [6.7, 4.17, 3.69], [8.29, 6.37, 4.21], [6.74, 8.53, 4.76], [6.74, 1.46, 5.29], [8.31, 3.63, 5.84], [6.72, 5.81, 6.36], [5.15, 7.97, 6.94], [8.32, 0.9, 7.45], [6.72, 3.07, 8.0], [8.3, 5.25, 8.51], [6.76, 7.41, 9.09], [6.76, 0.35, 9.62], [8.26, 2.49, 10.2], [6.7, 4.71, 10.62], [5.26, 6.86, 11.35], [6.88, 8.99, 11.7], [6.53, 2.03, 12.55], [7.98, 4.27, 12.79], [5.69, 9.0, 13.91], [7.35, 6.76, 14.14], [6.08, 4.55, 15.01], [7.59, 2.36, 15.32], [9.04, 0.22, 16.0], [5.89, 7.26, 16.48], [7.54, 5.11, 17.07], [5.94, 2.9, 17.58], [7.51, 0.74, 18.13], [7.51, 7.8, 18.65], [5.94, 5.62, 19.22], [7.52, 3.44, 19.73], [9.1, 1.27, 20.3], [5.93, 8.33, 20.82], [7.53, 6.15, 21.38], [5.95, 3.97, 21.9], [7.5, 1.8, 22.46], [7.49, 8.84, 22.97], [6.0, 6.69, 23.58], [7.6, 4.49, 24.02], [3.26, 3.79, 13.06]]}, "run_times": ["search for forms and paths on the learned potential PET-MAD, 16 runs (128 to 145 atoms): 3 to 1,747 s each on 8 vCPUs (AMD EPYC, Intel Xeon).", "search for forms and paths on the learned potential PET-MAD (145 atoms): 1,973 s on 16 vCPUs (Intel Xeon).", "force constants on the learned potential PET-MAD, from which DFT's optimiser starts, 9 runs (144 to 145 atoms): 32 to 103 s each on 8 vCPUs (AMD EPYC, Intel Xeon).", "r²SCAN relaxations of forms, paths and saddles in the DFT code, 12 runs (144 to 145 atoms): 12 to 164 s each on one H100.", "r²SCAN single point, with a search for lower electronic states, in the DFT code, 18 runs (128 to 145 atoms): 38 to 67 s each on one H100.", "PBEsol stresses of the perfect crystal, for its lattice, in the DFT code (1 atoms): 4 s on 16 vCPUs (AMD EPYC).", "PBEsol single point, with a search for lower electronic states, in the DFT code, 9 runs (129 to 145 atoms): 16 to 39 s each on one H100.", "RPBE stresses of the perfect crystal, for its lattice, in the DFT code (1 atoms): 5 s on 16 vCPUs (AMD EPYC).", "RPBE single point, with a search for lower electronic states, in the DFT code, 9 runs (129 to 145 atoms): 18 to 38 s each on one H100.", "r²SCAN relaxations of forms, paths and saddles in the DFT code, 3 runs (128 to 129 atoms): 402 to 772 s each on 8 vCPUs (AMD EPYC 9755).", "PBEsol single point, with a search for lower electronic states, in the DFT code, 2 runs (128 atoms): 151 to 224 s each on 16 vCPUs (Intel Xeon, Intel Xeon 6975P-C).", "RPBE single point, with a search for lower electronic states, in the DFT code, 2 runs (128 atoms): 161 to 292 s each on 16 vCPUs (Intel Xeon, Intel Xeon 6975P-C).", "r²SCAN single point, with a search for lower electronic states, in the DFT code (128 atoms): 710 s on 16 vCPUs (Intel Xeon)."]}